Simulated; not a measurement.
{"formula": "GaBi2", "space_group": "P6/mmm", "property": "optical response and colour of a metal", "method": {"name": "r²SCAN+rVV10", "program": "dft", "known_error": "In our tests on 21 metals, its reflectance near 633 nm missed the measured one by 4 percentage points in the median, but by 19 to 28 in copper, TiN and AuAl₂, and in an earlier test by 38 in VN."}, "notes": ["The spectrum is that of independent particles, without local fields or spin–orbit coupling. The free electrons' damping isn't calculated, but taken as 0.1 eV. The transitions between bands are smeared by 0.1 eV, and their lifetimes, which would smooth peaks and dips, are left out.", "A reflectance is a flat surface's at normal incidence, and the colour is that of its mirror reflection in daylight. They and ε are means over polarisations. The film is free-standing and has that mean ε, and the sunlight is AM1.5G. The sphere is far smaller than the wavelength, and a value for a range is a mean over photon energy. The dip is the lowest clear local minimum from 390 to 750 nm, and its place is only rough.", "The lowest plasmon is taken as the first energy at which ε₁ rises through zero with an ε₂ under 2, or under 5 if that zero is sharp. The strongest peak of energy loss can lie far higher. Over 8 eV ε₁ often grazes zero, so the plasmon can be many eV wide, and another zero could have counted. Its energy hasn't been tested against measurement."], "values": {"unscreened_plasma_energy_of_free_electrons_eV": 8.46, "least_unscreened_plasma_energy_over_polarisations_eV": 7.99, "polarisation_of_plasmon_and_onset": "along c", "lowest_plasmon_eV": 13.32, "interband_onset_eV": null, "reflectance_percent": {"450 nm": 68, "550 nm": 66, "633 nm": 79, "650 nm": 81}, "permittivity_at_633_nm": {"ε1": -22, "ε2": 14}, "dip_in_reflectance": {"wavelength_nm": 500, "reflectance_percent": 61}, "interband_ε2": {"0.5 eV": 66, "0.75 eV": 49, "1 eV": 40, "1.25 eV": 26, "1.5 eV": 32, "2 eV": 13, "3 eV": 18, "5 eV": 3.2}, "plasmonic_quality_−ε1/ε2_at_633_nm": 1.6, "colour_CIELAB": {"L*": 86, "a*": 8, "b*": 1, "C*": 8}, "sunlight_absorbed_by_an_opaque_piece_percent": 22, "daylight_through_a_10_nm_film_percent": 24, "width_of_hyperbolic_range_eV": 0.0, "absorption_of_a_small_sphere_in_water_um2_per_um3": {"400 to 700 nm": 11, "700 to 1350 nm": 2.3}, "mean_interband_ε2_from_800_to_2500_nm": 41}, "structure": {"cell": {"a": 5.534, "c": 3.261}, "sites": [["Ga", "1a", 0, 0, 0], ["Bi", "2d", "1/3", "2/3", 0.5]], "relaxed_in": "r²SCAN+rVV10", "starting_structure": "a calculated one from the Alexandria database"}, "ground_state": {"method": "r²SCAN+rVV10", "program": "dft", "energy_above_hull_meV_per_atom": 216, "magnetic_order": "none"}, "notes_on_the_results": {"notes": ["The free electrons' plasma energy is 8.46 eV (8.0 across c and 9.3 along c). The plasmon is given for light polarised along c, where the crystal conducts best. With the transitions between bands, the lowest plasmon lies at 13.32 eV, where that polarisation's ε₁ rises through zero and ε₂, with the free electrons' part, is 0.42.", "Up to 8 eV, the mean ε₂ of the transitions between bands has local peaks of 36 at 1.6 eV and 23 at 2.7 eV. For light polarised along c, the ε₂ of the transitions between bands is already over 1 at 0.3 eV, the lowest energy that is looked at, so no onset is given. A clear window, in which it stays under 1 just above the plasmon, is looked for only where the plasmon lies under 5 eV.", "At 633 nm, by axis, ε is −16 + 14i across c and −33 + 13i along c. Depending on the polarisation, it reflects 74% across c and 88% along c, a contrast of 14 points.", "The absorption of a small sphere of it in water has no strong, clear peak between 0.5 and 5 eV, but rises to 74 μm² per μm³ by 5 eV. The sphere's plasmon needs ε₁ near −3.5 and a small ε₂."]}, "run_times": {"this_property": ["r²SCAN+rVV10 single point with independent-particle optics (3 atoms, 832 k-points, 48 bands, k·p interpolation between the k-points): 21 s on 4 vCPUs (AMD EPYC)."]}}